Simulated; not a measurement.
{"formula": "Fe3Ta2S8", "space_group": "Pbam", "property": "magnetic moments under pressure", "method": {"name": "r²SCAN, from cells of slightly less and more volume with the shape and atoms relaxed, at 0 K", "program": "dft", "known_error": "In our tests of r²SCAN on three strongly magnetic metals, the net moment's fall with pressure was within 12% of the measured one in two of them, but three times too small in YFe₂, and in 29 crystals whose d ln m/d ln V was 1 or more, another meta-GGA found no magnetic order in half, and typically differed by a factor of two in the rest."}, "notes": ["The values leave out spin–orbit coupling.", "The remaining notes are on the crystal's structure and ground state.", "Without a U, r²SCAN can turn an insulating sulfide or selenide with moments into a metal, as r²SCAN did GaV₄S₈ in our tests, though most such metals had no gap in HSE06 either.", "r²SCAN can give a metal moments that are too large, or that the real one lacks, and can choose the wrong order."], "caution": "Some of these results are doubtful; see the notes after them.", "structure": {"cell": {"a": 10.515, "b": 14.547, "c": 3.281}, "sites": [["Fe", "2a", 0, 0, 0], ["Fe", "4g", 0.1422, 0.2718, 0], ["Ta", "4h", 0.1927, 0.8756, 0.5], ["S", "4g", 0.0192, 0.846, 0], ["S", "4g", 0.2137, 1.001, 0], ["S", "4h", 0.0744, 0.3684, 0.5], ["S", "4h", 0.2328, 0.711, 0.5]], "relaxed_in": "r²SCAN", "starting_structure": "a guess, made by putting other elements into another crystal's structure, and relaxing or resizing it with learned potentials"}, "values": {"log_moment_slope_with_log_volume": 0.41, "hydrostatic_bulk_modulus_GPa": 26.5}, "ground_state": {"method": "r²SCAN", "program": "dft", "energy_above_hull_meV_per_atom": 56, "magnetic_order": "ferromagnetic"}, "notes_on_the_results": {"notes": ["With 2% less and more volume (steps of 0.02 in ln V), and the shape and atoms relaxed, in the same magnetic order, the pressure changes by +0.56 and −0.50 GPa, which is a bulk modulus of 26.5 GPa. Each 1% of volume changes a by 0.62%, b by 0.28% and c by 0.09%.", "The integral of the spin density's size, which is 0.64 μB per atom, changes by −0.83% when squeezed and by +0.82% when stretched, so d ln m/d ln V is 0.41. The net moment doesn't change.", "Its elastic constants didn't settle whether the structure is mechanically stable, and these results are for it with its symmetry kept."]}, "run_times": {"this_property": ["r²SCAN relaxation in a fixed cell, 6 runs (26 atoms, 192 k-points, spin-polarised): from 51 s (3 steps) to 3.2 min (5 steps) on 16 vCPUs, summing to 12 min."]}}